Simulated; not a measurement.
{"property": "XPS core-level shifts at a defect", "host": "bixbyite Y₂O₃", "formula": "Y2O3", "space_group": "Ia-3", "defect": "Si on a site of Y", "symbol": "Si_Y(-1)", "charge": -1, "series": ["Core-level shifts of Si in bixbyite Y₂O₃", "Core-level shifts of the host's atoms around a guest on a site of Y in bixbyite Y₂O₃"], "method": "Every value is calculated by DFT, and not measured, in the plane-wave PAW program VASP 6.6.1. The cell has 160 sites, on a lattice from r²SCAN in our DFT code, with one mean-value k-point, a cutoff of 410 eV and the PAW files O, Si_GW and Y_sv. The start is the lowest state of this charge in an earlier search of many sites, shapes and spins, in r²SCAN and HSE06. Its relaxation is in the meta-GGA r²SCAN, as a closed shell. That state's bonds, charges and core levels are used to choose at most three atoms, within 5.5 Å of the defect. On that structure, r²SCAN, the screened hybrid HSE06 and the GGA PBEsol give each one's binding energy as the difference of two total energies (ΔSCF), without and with a whole core hole. Its electron leaves the cell, the valence electrons relax, and the atoms and the other core electrons are held. The hole has no spin, and there is no spin–orbit coupling. Such an energy holds a constant of the PAW file, so only its shift is given, from a reference in the same supercell. Our own code aligns each cell with the perfect one by its far atoms' core levels, and takes out the potential of a charged defect's images, as Kumagai and Oba's point charges (Phys. Rev. B 89, 195205) in the crystal's calculated static permittivity. Bader charges are from critic2, with the smooth valence density summed in the whole density's basins, so they can differ from all-electron ones. The warm-ups start from neutral atoms' density, which in a charged cell draws a harmless warning from VASP's mixer (BRMIX).", "definitions": "A positive shift is to a higher binding energy. It's that between two peaks of one sample, with one Fermi level, in the limit of few defects. A defect that moves the Fermi level also moves all the peaks together, which isn't counted. A charged defect's own potential is counted, with no screening by free carriers or by a nearby defect of the other sign. The initial-state part is from the Kohn–Sham core level in the ground state, and the screening part is the rest, which is negative where the electrons screen the hole better than at the reference. The final state is the one that an SCF with a closed shell reached, and there are no satellites, widths or intensities. Few atoms lie beside a dilute defect, so a shift doesn't show that its peak could be seen. A small v is a vacancy.", "lab_check": "This method missed its lab check, whose mark was a mean miss of 25%. On 36 shifts of a host's atom with one or two known bonds changed, r²SCAN's mean miss was 0.63 eV, or 56% of the measured shifts' mean size (59% in HSE06 and 52% in PBEsol). Of the 34 that were measured at 0.3 eV or more, it gave 33 the right sign and 1 almost no shift, but it gave the smaller shift of Si–H in silicon the wrong sign. All are lines of O, C, Si, Ge or As, so no metal's line was checked, and none was measured at a lone defect in a bulk crystal. They are of the same bond at a surface, at an interface or in a film, where its strain, screening and charge differ. Our shift was too large in 13 of the 14 where our defect was charged (mostly O–H), and too small in 15 of the 22 where it was neutral. On 6 shifts between two forms of a guest, mostly in heavily doped or implanted samples, r²SCAN's mean miss was 2.55 eV (89%), with every sign right. Most of that miss is from two shifts in SiO₂ between forms of opposite charge, which it made about 2.5 times too large.", "known_error": "In our tests in r²SCAN, a cell about twice as large moved 35 shifts at 16 charged defects by a mean 0.02 eV (1.5% of their mean size) and at most 0.08, and 12 shifts at 6 neutral ones by a mean 0.04 eV (6%) and at most 0.15, at a deep defect in silicon. A cutoff of 600 eV with harder PAW files for the light elements moved 20 shifts by a mean 0.01 eV (0.7%). Like atoms' core levels in the perfect cells differ by up to 0.04 eV, and mostly by under 0.01, so a shift of under 0.1 eV means little. Searching 61 defects again, with three times the random moves, found a lower state at 7 of their 183 stable charges (4%).", "notes": ["In our tests on a few gas molecules, the frozen core of this PAW file for Si made Si 2p shifts about 10% larger than all-electron ΔSCF's in PySCF with bonds to F or Cl, and about 20% with bonds to O."], "lines": [{"line": "Si 2p", "atom": "Si1", "which": "the defect's own Si", "neighbours_in_r²SCAN": "3 O at 1.70 to 1.71 Å and 3 Y at 2.90 to 3.01 Å", "Bader_charge_in_r²SCAN_e": 1.84, "against": "the line of Si_Y(+1) in the same crystal", "shift_eV": {"r²SCAN": -1.9, "HSE06": -1.86, "PBEsol": -1.66}, "agreement_between_methods": "The three methods agree on the sign. They span 0.24 eV, or 13% of their mean size.", "parts_in_r²SCAN_eV": {"initial_state": -1.4, "screening": -0.5}, "alignment_and_images_included_in_r²SCAN_eV": -0.45, "reference_sites_in_r²SCAN": [{"neighbours": "4 O at 1.69 Å", "Bader_charge_e": 3.16}]}, {"line": "O 1s", "atom": "O2", "which": "the O whose bonds the defect changes most, or one of several such, which is on or near a site of its own, 1.7 Å from the nearest part of the defect", "neighbours_in_r²SCAN": "1 Si at 1.70 Å and 3 Y at 2.40 to 2.47 Å", "Bader_charge_in_r²SCAN_e": -1.59, "against": "the line of O in the perfect crystal", "shift_eV": {"r²SCAN": 0.72, "HSE06": 0.71, "PBEsol": 0.66}, "agreement_between_methods": "The three methods agree on the sign. They span 0.06 eV, or 9% of their mean size.", "parts_in_r²SCAN_eV": {"initial_state": 0.56, "screening": 0.16}, "alignment_and_images_included_in_r²SCAN_eV": -0.23, "reference_sites_in_r²SCAN": [{"neighbours": "4 Y at 2.25 to 2.33 Å", "Bader_charge_e": -1.47}]}, {"line": "Y 3d", "atom": "Y8", "which": "the Y whose bonds the defect changes most, or one of several such, which is on or near a site of its own, 2.9 Å from the nearest part of the defect", "neighbours_in_r²SCAN": "6 O at 2.25 to 2.47 Å and 1 Si at 2.90 Å", "Bader_charge_in_r²SCAN_e": 2.14, "against": "the line of Y on the same kind of site in the perfect crystal", "shift_eV": {"r²SCAN": -0.54, "HSE06": -0.54, "PBEsol": -0.54}, "shift_from_the_mean_line_of_all_its_sites_eV": {"r²SCAN": -0.46, "HSE06": -0.46, "PBEsol": -0.46}, "agreement_between_methods": "The three methods agree on the sign. They span 0.00 eV, or 0% of their mean size.", "parts_in_r²SCAN_eV": {"initial_state": -0.2, "screening": -0.34}, "alignment_and_images_included_in_r²SCAN_eV": -0.22, "reference_sites_in_r²SCAN": [{"is_this_atom's": true, "share": 0.25, "neighbours": "6 O at 2.28 Å", "Bader_charge_e": 2.21, "shift_from_the_mean_eV": 0.08}, {"share": 0.75, "neighbours": "6 O at 2.25 to 2.33 Å", "Bader_charge_e": 2.2, "shift_from_the_mean_eV": -0.03}]}], "structure_in_r²SCAN": {"shape": "One Si lies between the sites, with 3 O at 1.70 to 1.71 Å and 3 Y at 2.90 to 3.01 Å. A 6-fold site of Y is empty, 1.35 Å from the Si. The empty site of Y is of kind 2 of 2, which has 6 O at 2.25 to 2.33 Å in the perfect crystal.", "largest_force_eV_per_Å": 0.03, "triplet_above_the_closed_shell_at_this_structure_and_k_point_eV": 2.76, "nearest_and_most_shifted_atoms": {"columns": "atom, x, y and z (Å from the defect's middle), Bader charge (e), and initial-state shift (eV; O 1s, Si 2p and Y 3d) from its own site in the perfect crystal, or for one of the defect's own atoms from its reference", "rows": ["Si1 0.325 0.480 0.346 +1.84 -1.40", "O2 0.722 0.934 -1.246 -1.59 +0.56", "O3 -1.319 0.886 0.550 -1.59 +0.56", "O4 0.932 -1.067 0.756 -1.59 +0.50", "O5 -2.195 -1.497 -1.902 -1.42 -1.07", "O6 1.136 -1.958 -2.126 -1.43 -0.83", "O7 -1.860 -1.992 1.378 -1.42 -0.86", "Y8 2.329 2.502 -0.207 +2.14 -0.20", "Y9 -0.566 2.492 2.307 +2.16 -0.11", "Y10 2.247 0.015 2.617 +2.16 +0.04", "O11 3.491 1.010 1.070 -1.46 -0.21", "O12 0.964 3.710 1.212 -1.46 -0.26", "Y13 2.235 -2.767 -0.436 +2.21 -0.07", "Y14 -0.075 -2.765 2.258 +2.19 -0.18", "Y15 -0.710 -2.755 -2.970 +2.20 -0.54", "Y16 -2.954 -0.219 1.947 +2.19 -0.28", "Y17 -2.963 -2.783 -0.359 +2.20 -0.67"]}, "references": {"Si_Y(+1)": "One Si lies 0.36 Å from a 6-fold site of Y, with 4 O at 1.69 Å. The site of Y that holds Si is of kind 2 of 2, which has 6 O at 2.25 to 2.33 Å in the perfect crystal."}, "primitive_cell_Å": ["5.3045 5.3045 5.3045", "5.3045 -5.3045 -5.3045", "-5.3045 5.3045 -5.3045"], "supercell_matrix": [[-1, 1, 0], [0, -1, 1], [1, 2, 1]], "nearest_image_Å": 15}, "run_times": ["r²SCAN relaxation in VASP, with core levels and a triplet's single point, 2 runs (160 atoms): 1,591 to 1,657 s each on 16 vCPUs (Intel Xeon).", "r²SCAN relaxation of the perfect cell in VASP, with core levels and Bader charges (160 atoms): 566 s on 16 vCPUs (AMD EPYC).", "r²SCAN single point in VASP, and its Bader charges in critic2, 3 runs (160 atoms): 645 to 779 s each on 16 vCPUs (AMD EPYC).", "r²SCAN single points without a core hole and with each, in VASP, from a semilocal warm-up, 4 runs (160 atoms): 598 to 3,636 s each on 16 vCPUs (AMD EPYC, Intel Xeon).", "HSE06 single point without a core hole, in VASP, from a semilocal warm-up, 3 runs (160 atoms): 3,153 to 4,170 s each on 16 vCPUs (AMD EPYC).", "HSE06 single point with a core hole, in VASP, from a semilocal warm-up, 7 runs (160 atoms): 3,004 to 4,192 s each on 16 vCPUs (AMD EPYC, Intel Xeon).", "PBEsol single points without a core hole and with each, in VASP, from a semilocal warm-up, 4 runs (160 atoms): 494 to 1,552 s each on 16 vCPUs (AMD EPYC).", "PBEsol single point without a core hole, in VASP, from a semilocal warm-up (160 atoms): 256 s on 16 vCPUs (AMD EPYC)."]}